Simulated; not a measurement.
{"material": "amorphous Al₀.₆Ge₀.₄O₁.₇ on GaN", "family": "amorphous insulators on GaN and silicon carbide", "design": {"channel": "GaN", "host": "Al", "guest": "Ge", "share": 0.4, "nitrogen": 0}, "what": "one cell of amorphous Al₀.₆Ge₀.₄O₁.₇", "formula": "Al26Ge17O73", "method": "Quenched from the melt with the learned potential PET-MAD, which also gave the vibrations, and relaxed with its cell in r²SCAN (our DFT code). The gap with vibrations is from one snapshot, so its difference from the gap at rest is noisy. A gap is at Γ. It passes over one filled level for every 20 anions, and up to as many empty ones that are spread over fewer than ten atoms. The optical permittivity is from r²SCAN in VASP.", "check_against_measurements": {"summary": "Barriers for holes were compared with 18 photoemission values from three groups, mostly of simple oxides on GaN. A change of insulator within one group's values was 0.63 eV off, against 1.03 eV for predicting no change, but among the metal oxides alone it was hardly better than predicting no change. Barriers for electrons failed the same check (1.6 eV off, no better than no change), and oxynitrides, the interface's own dipole and the other properties are unchecked.", "properties": {"barrier for holes": {"bar": "missed, with an error in a change of 0.63 eV, where 0.5 was allowed and predicting no change gives 1.03", "least_change_taken_as_resolved": "0.65 eV"}}, "failed": {"barrier for electrons": "an error in a change of 1.63 eV, against a bar of 0.50 and 1.60 for predicting no change"}}, "known_limit": "Against 12 measured cases on GaN and SiC, ten of this method's conduction edges were within about 0.8 eV, as often high as low. MgO's was about 3 eV too low, and that of an oxide of Al and Ti 1.5 eV too high. So a change in the barrier for electrons between insulators was no better than predicting none.", "caveats": ["By our own rule, a cell is partly crystallised if its cations' strongest Bragg peak is over half a perfect crystal's. Glassy ones have 0.15 to 0.4 of it, and some lie between.", "The hybrid's gaps of these glasses can miss those of real films by about 2 eV either way. Silica's is 9.9 eV against a measured 8.9 (Afanas'ev and Stesmans, 2000), and MgO's barriers on GaN are 2.3 eV for holes and 0.1 for electrons, against a measured 1.2 and 2.8 (Supardan and colleagues, 2019)."], "quench_ps": 14.4, "partly_crystallised": false, "density_g_cm3": 3.229, "optical_permittivity_zz": 2.619, "gap_ev": {"r2scan": 3.399, "hse06": 4.566, "dielectric_dependent_pbe0": 6.685, "dielectric_dependent_pbe0_with_vibrations": 6.181}, "cations": {"Al": {"anions_around": 4.423, "median_bond_angstrom": 1.8}, "Ge": {"anions_around": 4.176, "median_bond_angstrom": 1.758}}, "largest_force_left_ev_angstrom": 0.033, "structure_from_learned_potential": {"lattice_angstrom": [[11.719, 0.0, 0.0], [0.0, 11.719, 0.0], [0.0, 0.0, 11.719]], "sites_fractional": [["O", 0.6662, 0.8577, 0.3021], ["O", 0.7852, 0.2194, 0.8181], ["O", 0.6303, 0.6199, 0.0569], ["O", 0.8371, 0.5486, 0.4736], ["Al", 0.0989, 0.3528, 0.1187], ["O", 0.8116, 0.0038, 0.4738], ["O", 0.4171, 0.5309, 0.2748], ["Al", 0.6065, 0.0616, 0.962], ["Ge", 0.8451, 0.0856, 0.8333], ["Al", 0.8809, 0.7356, 0.2008], ["O", 0.3017, 0.127, 0.8688], ["Al", 0.141, 0.5818, 0.8134], ["Al", 0.4385, 0.011, 0.5532], ["O", 0.4521, 0.1403, 0.4865], ["Al", 0.9225, 0.0296, 0.5875], ["O", 0.895, 0.8515, 0.2988], ["Al", 0.0234, 0.1524, 0.0206], ["Ge", 0.4353, 0.6799, 0.3057], ["Al", 0.4886, 0.6612, 0.0382], ["Al", 0.6301, 0.3769, 0.5161], ["O", 0.6377, 0.4638, 0.3824], ["O", 0.482, 0.3684, 0.4836], ["O", 0.6032, 0.5474, 0.6023], ["O", 0.419, 0.4951, 0.7621], ["Al", 0.0211, 0.7834, 0.3693], ["Ge", 0.8474, 0.6733, 0.5473], ["O", 0.1453, 0.7531, 0.4632], ["O", 0.4528, 0.9778, 0.237], ["O", 0.8158, 0.6265, 0.9287], ["O", 0.7703, 0.8081, 0.0979], ["O", 0.2678, 0.9647, 0.1067], ["Al", 0.2781, 0.2646, 0.2244], ["O", 0.9728, 0.6912, 0.0876], ["Ge", 0.2841, 0.8185, 0.4588], ["Ge", 0.9037, 0.6903, 0.8247], ["O", 0.3489, 0.3131, 0.3435], ["Ge", 0.3368, 0.4884, 0.9042], ["Ge", 0.5651, 0.9709, 0.3293], ["O", 0.0457, 0.486, 0.0912], ["O", 0.1077, 0.8219, 0.2396], ["O", 0.9203, 0.1746, 0.5542], ["O", 0.8171, 0.4545, 0.0325], ["O", 0.9227, 0.7907, 0.4952], ["O", 0.735, 0.2393, 0.1166], ["O", 0.1277, 0.2536, 0.2386], ["Al", 0.2014, 0.6605, 0.5801], ["Ge", 0.2963, 0.4344, 0.6629], ["O", 0.6484, 0.0996, 0.3138], ["O", 0.412, 0.5324, 0.0372], ["O", 0.975, 0.097, 0.8984], ["O", 0.2342, 0.6331, 0.1795], ["O", 0.3363, 0.2986, 0.6336], ["Ge", 0.8346, 0.346, 0.1379], ["Al", 0.1493, 0.9551, 0.1884], ["O", 0.7533, 0.0161, 0.9446], ["O", 0.2052, 0.4452, 0.7803], ["Ge", 0.5828, 0.6927, 0.5553], ["O", 0.854, 0.0004, 0.7147], ["O", 0.6632, 0.837, 0.8704], ["O", 0.5388, 0.3155, 0.2264], ["O", 0.906, 0.8277, 0.875], ["Al", 0.3158, 0.5183, 0.1565], ["Al", 0.7726, 0.5201, 0.3395], ["O", 0.1403, 0.2517, 0.0002], ["Al", 0.4291, 0.0646, 0.8273], ["O", 0.0643, 0.9889, 0.5556], ["O", 0.2533, 0.521, 0.5539], ["O", 0.7605, 0.6489, 0.2548], ["O", 0.2434, 0.6007, 0.9193], ["O", 0.0067, 0.5872, 0.8751], ["O", 0.9912, 0.6536, 0.2967], ["O", 0.5048, 0.7284, 0.1792], ["O", 0.3391, 0.1783, 0.1111], ["O", 0.8454, 0.415, 0.2648], ["Al", 0.028, 0.1423, 0.2622], ["Al", 0.0937, 0.6711, 0.184], ["Al", 0.7888, 0.8685, 0.4055], ["Ge", 0.5756, 0.4846, 0.7428], ["O", 0.47, 0.99, 0.9568], ["O", 0.4529, 0.7324, 0.9144], ["Al", 0.4041, 0.0243, 0.1017], ["Ge", 0.8213, 0.167, 0.444], ["O", 0.6235, 0.6053, 0.8234], ["Al", 0.7823, 0.8596, 0.956], ["O", 0.2169, 0.1936, 0.4828], ["Al", 0.9399, 0.5591, 0.0155], ["O", 0.523, 0.6724, 0.4229], ["O", 0.5278, 0.9271, 0.4677], ["O", 0.252, 0.3884, 0.1403], ["Al", 0.7009, 0.5326, 0.9546], ["Ge", 0.3643, 0.2565, 0.4876], ["O", 0.8937, 0.1703, 0.314], ["Al", 0.6628, 0.7354, 0.1778], ["O", 0.1234, 0.0377, 0.3291], ["O", 0.9602, 0.2705, 0.0995], ["O", 0.3619, 0.3443, 0.9265], ["O", 0.633, 0.4102, 0.8755], ["O", 0.5597, 0.1093, 0.0953], ["O", 0.6173, 0.3508, 0.675], ["O", 0.5341, 0.7682, 0.6729], ["Ge", 0.619, 0.1961, 0.201], ["O", 0.3379, 0.7879, 0.325], ["O", 0.0425, 0.0566, 0.1348], ["O", 0.3311, 0.7389, 0.5718], ["Al", 0.4959, 0.4062, 0.3363], ["Ge", 0.5628, 0.7478, 0.818], ["Al", 0.6503, 0.2711, 0.8053], ["O", 0.8513, 0.6484, 0.6929], ["O", 0.4336, 0.0039, 0.697], ["O", 0.292, 0.9659, 0.4893], ["Ge", 0.1653, 0.0577, 0.4751], ["O", 0.7172, 0.7548, 0.5157], ["O", 0.1178, 0.6659, 0.6975], ["O", 0.7139, 0.2626, 0.4717], ["O", 0.5615, 0.1562, 0.8487], ["Ge", 0.2858, 0.2253, 0.9735]]}, "structure_after_r2scan": {"lattice_angstrom": [[11.906, 0.081, 0.065], [0.081, 11.548, 0.061], [0.065, 0.061, 11.609]], "sites_fractional": [["O", 0.6691, 0.8602, 0.3031], ["O", 0.7829, 0.2262, 0.8222], ["O", 0.6295, 0.6201, 0.0573], ["O", 0.83, 0.5438, 0.4742], ["Al", 0.1003, 0.3573, 0.1211], ["O", 0.8169, 0.0082, 0.4747], ["O", 0.4174, 0.5337, 0.2758], ["Al", 0.6069, 0.0554, 0.9604], ["Ge", 0.8456, 0.0916, 0.8365], ["Al", 0.8776, 0.7381, 0.1984], ["O", 0.3039, 0.129, 0.8698], ["Al", 0.1378, 0.5743, 0.8148], ["Al", 0.4362, 0.0037, 0.5561], ["O", 0.4518, 0.1335, 0.4853], ["Al", 0.9271, 0.0357, 0.5873], ["O", 0.8943, 0.8547, 0.295], ["Al", 0.0289, 0.1562, 0.0188], ["Ge", 0.4362, 0.6838, 0.3068], ["Al", 0.4904, 0.6641, 0.0392], ["Al", 0.6294, 0.3792, 0.516], ["O", 0.6362, 0.4641, 0.3792], ["O", 0.4846, 0.3655, 0.482], ["O", 0.6006, 0.5511, 0.6002], ["O", 0.4184, 0.4974, 0.7627], ["Al", 0.0196, 0.7808, 0.3638], ["Ge", 0.8454, 0.6705, 0.5447], ["O", 0.1413, 0.7504, 0.461], ["O", 0.4547, 0.9794, 0.2422], ["O", 0.8135, 0.6274, 0.9263], ["O", 0.7668, 0.8096, 0.0953], ["O", 0.2726, 0.9614, 0.1111], ["Al", 0.2765, 0.2642, 0.2275], ["O", 0.9666, 0.6941, 0.0832], ["Ge", 0.2774, 0.8152, 0.4593], ["Ge", 0.9048, 0.6857, 0.8204], ["O", 0.3538, 0.3123, 0.3411], ["Ge", 0.3391, 0.4927, 0.9063], ["Ge", 0.5658, 0.9717, 0.3332], ["O", 0.0449, 0.4954, 0.1015], ["O", 0.1031, 0.8174, 0.2347], ["O", 0.9302, 0.1808, 0.5435], ["O", 0.8174, 0.4539, 0.0346], ["O", 0.9213, 0.7876, 0.4917], ["O", 0.7411, 0.2333, 0.1176], ["O", 0.1278, 0.2554, 0.242], ["Al", 0.196, 0.6532, 0.5779], ["Ge", 0.2971, 0.4291, 0.6653], ["O", 0.6471, 0.1013, 0.3168], ["O", 0.4097, 0.538, 0.0394], ["O", 0.9747, 0.1031, 0.8984], ["O", 0.2265, 0.6294, 0.1845], ["O", 0.3426, 0.2928, 0.6363], ["Ge", 0.8361, 0.3416, 0.1402], ["Al", 0.1519, 0.9498, 0.187], ["O", 0.7552, 0.0166, 0.9442], ["O", 0.2068, 0.4381, 0.7834], ["Ge", 0.5837, 0.7, 0.5524], ["O", 0.8552, 0.0107, 0.7142], ["O", 0.6571, 0.8453, 0.871], ["O", 0.5437, 0.3195, 0.2195], ["O", 0.9018, 0.8264, 0.8658], ["Al", 0.3153, 0.52, 0.1605], ["Al", 0.7699, 0.5185, 0.3386], ["O", 0.1439, 0.2564, 1.0], ["Al", 0.4297, 0.0637, 0.8296], ["O", 0.0678, 0.9911, 0.5627], ["O", 0.2505, 0.5124, 0.5527], ["O", 0.7598, 0.6489, 0.2535], ["O", 0.2382, 0.5998, 0.9196], ["O", 0.0039, 0.579, 0.8762], ["O", 0.9849, 0.6501, 0.2947], ["O", 0.5062, 0.7336, 0.1795], ["O", 0.3396, 0.1779, 0.1139], ["O", 0.8448, 0.4107, 0.2679], ["Al", 0.0316, 0.1408, 0.2635], ["Al", 0.085, 0.6556, 0.1781], ["Al", 0.7918, 0.8729, 0.4045], ["Ge", 0.5739, 0.4886, 0.743], ["O", 0.4703, 0.9882, 0.9605], ["O", 0.4524, 0.7345, 0.9135], ["Al", 0.4051, 0.0225, 0.1053], ["Ge", 0.826, 0.1712, 0.4403], ["O", 0.624, 0.6104, 0.8209], ["Al", 0.7806, 0.8573, 0.9507], ["O", 0.2216, 0.1949, 0.481], ["Al", 0.9347, 0.5592, 0.017], ["O", 0.5268, 0.6768, 0.4196], ["O", 0.5284, 0.9201, 0.4715], ["O", 0.2512, 0.3899, 0.1409], ["Al", 0.7009, 0.5327, 0.9544], ["Ge", 0.3686, 0.2549, 0.4871], ["O", 0.8955, 0.1698, 0.307], ["Al", 0.6622, 0.7377, 0.1786], ["O", 0.1245, 0.0343, 0.3325], ["O", 0.9652, 0.276, 0.097], ["O", 0.367, 0.3467, 0.9313], ["O", 0.6304, 0.4123, 0.8781], ["O", 0.5632, 0.1082, 0.0941], ["O", 0.6144, 0.3521, 0.6757], ["O", 0.5303, 0.774, 0.6706], ["Ge", 0.6211, 0.1954, 0.1983], ["O", 0.3345, 0.7886, 0.3246], ["O", 0.0504, 0.0583, 0.1335], ["O", 0.3243, 0.7307, 0.5713], ["Al", 0.499, 0.4061, 0.3334], ["Ge", 0.5609, 0.754, 0.8164], ["Al", 0.6474, 0.272, 0.8071], ["O", 0.8532, 0.6399, 0.6904], ["O", 0.4317, 0.9984, 0.7009], ["O", 0.2908, 0.9628, 0.4935], ["Ge", 0.167, 0.059, 0.4785], ["O", 0.7185, 0.7582, 0.517], ["O", 0.1129, 0.6587, 0.6967], ["O", 0.7181, 0.2646, 0.4749], ["O", 0.562, 0.1526, 0.8462], ["Ge", 0.2885, 0.2279, 0.9755]]}, "run_times": ["r²SCAN and HSE06 on the channel's crystal in our DFT code (4 atoms): 11 s on 16 vCPUs (Intel Xeon).", "melt, quench and vibrations of the glass with PET-MAD, 6 runs (116 atoms): 2,377 to 3,209 s each on 4 vCPUs (AMD EPYC).", "r²SCAN relaxation of the glass in our DFT code, 6 runs (116 atoms): 170 to 387 s each on 16 vCPUs (AMD EPYC, Intel Xeon).", "levels of the glass in our DFT code, once with HSE06 and twice with dielectric-dependent PBE0, 6 runs (116 atoms): 204 to 743 s each on 16 vCPUs (AMD EPYC, Intel Xeon).", "melt and quench of the insulator on the channel with PET-MAD, 10 runs (304 atoms): 1,402 to 1,992 s each on 16 vCPUs (AMD EPYC).", "r²SCAN relaxation of the stack in our DFT code, 10 runs (394 atoms): 361 to 663 s each on 16 vCPUs (AMD EPYC, Intel Xeon)."]}